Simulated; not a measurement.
{"formula": "BaAu", "space_group": "Pnma", "property": "orbital make-up of the electronic states", "method": {"name": "r²SCAN, with Löwdin's projections of the states", "program": "our DFT code", "known_error": "In our tests on 61 crystals, our DFT code and VASP agreed within 0.05 eV on a centre and 1 point on a share nine times in ten, but another choice of orbitals often changes a share by 10 to 60% of itself, and typically moves a centre by 0.1 eV, or by 0.3 for an early metal's d and 0.7 for a metal's p."}, "notes": ["Our DFT code projects the states on free atoms' orbitals, made orthogonal by Löwdin's method, and our own script averages over energy, so counts and shares are approximate.", "A shell's centre is the mean energy of the middle 80% of its filled states, over all its element's atoms, and its marks are the means around their 10% and 90% points. Its count includes its share of the bonds, so a formally empty shell has one too.", "Energies are from the Fermi level, and states are counted down to −12 eV, or −17 for Ba 5p. A shell may have gaps between its marks, so its centre is a mean and needn't be a level. Weight in a distant band can pull a mark far out, and the centre too.", "Densities of states are of both spins, and are converged to about 5%, except beside narrow peaks and in dips. Those at the Fermi level are averaged over about 0.1 eV, so beside a steep edge they take in its tail.", "The rest of the states lies in shells that aren't named, such as most elements' outer s, or in no orbital, as between the atoms. Most metals' empty p shells aren't projected on, so their neighbours' counts and shares take in part of that weight.", "The empty d shell of Ba is projected on for the shares, and not for the counts.", "The d shell of Ba is wide enough to take in part of the neighbours' states, so its weight at the Fermi level can be too high.", "These states are calculated without spin–orbit coupling, which would split Au 5d and Ba 5p."], "values": {"filled_shells": {"Ba 5p": {"electrons_per_atom": 6.0, "centre_eV": -14.3, "lower_mark_eV": -14.6, "upper_mark_eV": -14.1}, "Au 5d": {"electrons_per_atom": 9.8, "centre_eV": -4.6, "lower_mark_eV": -5.2, "upper_mark_eV": -4.0}}, "states_at_the_fermi_level_per_eV_per_atom": 0.64, "mean_states_per_eV_per_atom_in_ranges_from_the_fermi_level": {"−1.5 to 0 eV": 0.33, "−0.3 to 0 eV": 0.54, "0 to 0.3 eV": 0.69, "0 to 1.5 eV": 1.03}, "shares_at_the_fermi_level_percent": {"Ba 5d": 66, "Au 5d": 2, "the rest": 31}, "states_at_the_fermi_level_per_eV_per_atom_of_its_element": {"Ba 5d": 0.85, "Au 5d": 0.032}}, "structure": {"cell": {"a": 8.365, "b": 5.001, "c": 6.403}, "sites": [["Ba", "4c", 0.1857, 0.25, 0.1401], ["Au", "4c", 0.038, 0.25, 0.6378]], "relaxed_in": "r²SCAN", "starting_structure": "a measured one from the Crystallography Open Database"}, "ground_state": {"method": "r²SCAN", "program": "our DFT code", "energy_above_hull_meV_per_atom": 0, "magnetic_order": "none"}, "notes_on_the_results": {"notes": ["Within 1.5 eV of the Fermi level the density of states, per eV and atom and averaged over about 0.1 eV, is highest (1.86) at +1.35 eV. Unaveraged, it is under 0.002, as in a gap or a very light band, from about −2.18 to −1.33 eV."]}, "run_times": {"this_property": ["Our DFT code, r²SCAN single point with density of states, 2 runs (8 atoms, 210 k-points, 1,040-point k-mesh for the density of states): 14 to 21 s each on 16 vCPUs (AMD EPYC).", "Of these, the runs added for the analysis of the shells used 5.6 vCPU-minutes.", "Of these, the runs added for the analysis of the Fermi level used 3.7 vCPU-minutes."]}}